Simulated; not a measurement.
{"material": "P6₃/mmc Ti₂AlN(0001) on Im-3m Mo(111)", "family": "joints between two conductors", "design": {"substrate": "Mo", "film": "Ti2AlN", "fit": 1}, "method": "One abrupt interface between two stoichiometric slabs in vacuum, at 0 K, with the film strained to the substrate. Indices are on the axes of each space group's standard setting. Each crystal was relaxed beforehand in r²SCAN+rVV10 in VASP. The learned potential PET-MAD ranked its faces and endings, and with D3 chose the arrangement, and but for magnetic metals and some other magnets set the film's thinning and inner displacements and each slab's far face, which DFT holds as they are. r²SCAN+rVV10 in our DFT code (PAW, 480 eV, dipole correction) relaxed up to 6 Å on each side of the interface, and the same atoms of each slab alone, for up to three pairs of endings. The values are those of the pair with the highest work of separation less the cost of its two cuts, which is the potential's less what the bare slabs gain in DFT.", "check_against_measurements": {"summary": "The works were compared with published values for 30 pairs. The 6 pairs of solid elements, whose values rest on estimated surface energies, were 0.27 J/m² off (root mean square), but the 24 of a metal on a carbide, nitride or boride, mostly measured as liquid drops and then raised by 28% (the median by which the solid metals' calculated surface energies exceed their liquids' measured surface tensions), were 1.3 J/m² too high on average, and their differences hardly beat predicting none (1.15 against 1.26 J/m²). The work functions of 41 faces, nearly all of elements, were 0.31 eV off, and 0.11 eV too low on average. Works between other compounds, and the distance, are unchecked. About a fifth of the library was added after this comparison: most of its magnets, ordered alloys and semimetals, every crystal of over 24 atoms, and those with Pr, Nd or a noble gas.", "properties": {"work of separation": {"bar": "missed, with an error in a change of 1.18 J/m², against a bar of 0.45 and 1.44 for predicting no change", "least_change_taken_as_resolved": "1.45 J/m²"}, "contact potential": {"bar": "missed, with an error in a change of 0.41 eV, against a bar of 0.30 and 0.82 for predicting no change", "least_change_taken_as_resolved": "0.45 eV"}}}, "warnings": ["Nothing tests how far the two crystals would react in time, or whether this interface could be grown. Other faces, endings or oxygen contents can give very different values."], "substrate": {"formula": "Mo", "space_group": "Im-3m", "lattice_lengths_A": [3.149, 3.149, 3.149], "face": "(111)", "cells_in_the_ending": 1, "outer_planes_before_relaxing": "Mo, Mo at 0.9 Å, Mo at 1.8 Å, Mo at 2.7 Å", "bare_work_function_eV": 3.99}, "film": {"formula": "Ti2AlN", "space_group": "P6_3/mmc", "lattice_lengths_A": [2.975, 2.975, 13.605], "face": "(0001)", "cells_in_the_ending": 1, "outer_planes_before_relaxing": "Ti, N at 1.2 Å, Ti at 2.3 Å", "on_the_relaxed_bare_face": "each element's outermost atom lies at a depth of 0.0 Å for Ti, 1.1 Å for N and 4.5 Å for Al", "note": "The lattice lengths are the unstrained crystal's, and the bare levels the strained film's.", "bare_work_function_eV": 4.87}, "fit": "9 cells of Ti₂AlN(0001) on 4 of Mo(111), with [2-1-10] along [10-1], in 68.7 Å² and 124 atoms; the film is strained by −0.2% and −0.2% in the plane and +0.2% along its normal", "values": {"work_of_separation_J_per_m2": 4.38, "shortest_distance_across_A": 2.42, "contact_potential_eV": 0.88}, "standard_errors": {}, "definitions": {"work_of_separation_J_per_m2": "The energy to part the interface into two relaxed slabs, with the film still strained.", "shortest_distance_across_A": "The shortest distance between an atom of the substrate and one of the film.", "contact_potential_eV": "The film's work function less the substrate's, on the bare faces that join."}, "search": ["the learned potential PET-MAD, with D3's dispersion, relaxed 32 placings of 2 pairs of endings, and has a work of separation of 5.09 J/m² for this one", "Ti₂AlN ends, before relaxing and in one cell of its face, in Ti, N at 1.2 Å, Ti at 2.3 Å"], "other_endings": ["in the same DFT with Ti₂AlN ending in Al, Ti at 2.2 Å, which ranks 0.88 J/m² behind: contact potential +0.05 eV and work of separation 3.51 J/m², with a bare work function of 4.04 eV for Ti₂AlN and Al–Mo nearest across (its joined cell's furthest atom, of Al, moved 0.85 Å)"], "bonding": "shortest distance across 2.42 Å (Ti–Mo, the film's atom first); contacts within 1.17 times their covalent radii and 0.7 Å of both atoms' shortest: Ti–Mo 21.8 per nm² at 2.42–3.05 Å", "structure": {"cell_A": [[8.906, 0.0, 0.0], [-4.453, 7.713, 0.0], [0.0, 0.0, 38.4]], "symbols": "Mo Mo Mo Mo Mo Mo Mo Mo Mo Mo Mo Mo Mo Mo Mo Mo Mo Mo Mo Mo Mo Mo Mo Mo Mo Mo Mo Mo Mo Mo Mo Mo Mo Mo Mo Mo Mo Mo Mo Mo Mo Mo Mo Mo Mo Mo Mo Mo Mo Mo Mo Mo Al Ti N Ti Al Ti N Ti Al Ti N Ti Al Ti N Ti Al Ti N Ti Al Ti N Ti Al Ti N Ti Al Ti N Ti Al Ti N Ti Al Ti N Ti Al Ti N Ti Al Ti N Ti Al Ti N Ti Al Ti N Ti Al Ti N Ti Al Ti N Ti Al Ti N Ti Al Ti N Ti", "substrate_atoms": 52, "positions_from_the_learned_potential_A": [[-4.45, 7.71, 7.34], [2.23, 1.28, 8.06], [0.0, 2.57, 8.78], [-4.45, 7.71, 9.78], [2.23, 1.28, 10.67], [0.0, 2.57, 11.56], [0.0, 0.0, 12.52], [2.23, 1.29, 13.46], [0.0, 2.57, 14.33], [4.44, 7.71, 15.21], [2.23, 1.29, 16.25], [-0.04, 2.6, 17.02], [0.03, 0.02, 17.67], [-2.22, 3.85, 7.34], [0.0, 5.14, 8.06], [-2.22, 6.42, 8.78], [-2.22, 3.85, 9.78], [0.0, 5.14, 10.67], [-2.23, 6.43, 11.56], [-2.23, 3.86, 12.52], [0.01, 5.15, 13.44], [-2.23, 6.43, 14.34], [6.68, 3.86, 15.15], [0.03, 5.16, 16.17], [-2.23, 6.38, 17.02], [6.68, 3.86, 17.64], [0.01, 7.71, 7.34], [6.68, 1.28, 8.06], [4.46, 2.57, 8.78], [0.0, 7.71, 9.78], [6.68, 1.28, 10.67], [4.45, 2.57, 11.56], [4.45, 0.0, 12.52], [6.68, 1.27, 13.44], [4.45, 2.57, 14.33], [0.0, 7.71, 15.21], [6.68, 1.25, 16.18], [4.49, 2.6, 17.02], [4.42, 0.02, 17.67], [2.23, 3.85, 7.34], [4.46, 5.14, 8.06], [2.23, 6.42, 8.78], [2.23, 3.85, 9.78], [4.46, 5.14, 10.67], [2.23, 6.43, 11.56], [2.23, 3.86, 12.52], [4.44, 5.15, 13.44], [2.23, 6.43, 14.35], [2.22, 3.87, 15.21], [4.42, 5.16, 16.18], [2.22, 6.43, 17.25], [2.23, 3.83, 17.67], [3.73, 5.58, 31.06], [2.25, 4.72, 28.83], [2.24, 6.44, 27.66], [3.73, 5.58, 26.49], [2.25, 4.72, 24.29], [3.76, 5.56, 22.11], [2.24, 6.44, 21.06], [2.24, 4.75, 19.93], [-2.21, 5.58, 31.06], [5.21, 4.72, 28.83], [-3.69, 6.44, 27.66], [-2.21, 5.58, 26.49], [5.21, 4.72, 24.29], [-2.21, 5.56, 22.02], [-3.67, 6.43, 20.92], [5.17, 4.75, 19.61], [0.76, 5.58, 31.06], [-0.72, 4.72, 28.83], [-0.72, 6.44, 27.66], [0.76, 5.58, 26.49], [-0.72, 4.72, 24.29], [0.72, 5.56, 22.11], [-0.75, 6.43, 20.92], [-0.67, 4.75, 19.6], [5.22, 3.0, 31.06], [3.73, 2.15, 28.83], [3.73, 3.87, 27.66], [5.21, 3.01, 26.49], [3.73, 2.15, 24.29], [5.23, 3.02, 22.02], [3.74, 3.85, 20.92], [3.73, 2.15, 19.68], [-0.72, 3.0, 31.06], [6.7, 2.15, 28.83], [-2.21, 3.87, 27.66], [-0.72, 3.01, 26.49], [6.7, 2.15, 24.29], [-0.74, 3.02, 22.02], [-2.21, 3.86, 20.84], [6.7, 2.1, 19.61], [2.25, 3.0, 31.06], [0.76, 2.15, 28.83], [0.76, 3.87, 27.66], [2.24, 3.01, 26.49], [0.76, 2.15, 24.29], [2.24, 2.98, 22.07], [0.74, 3.85, 20.92], [0.76, 2.15, 19.68], [6.7, 0.43, 31.06], [0.76, 7.29, 28.83], [5.21, 1.29, 27.66], [6.7, 0.44, 26.49], [0.76, 7.29, 24.29], [6.7, 0.48, 22.11], [5.21, 1.32, 20.92], [0.79, 7.28, 19.93], [0.76, 0.43, 31.06], [3.73, 7.29, 28.83], [-0.72, 1.29, 27.66], [0.76, 0.44, 26.49], [3.73, 7.29, 24.29], [0.78, 0.45, 22.08], [-0.72, 1.32, 20.92], [3.7, 7.28, 19.93], [3.73, 0.43, 31.06], [-2.21, 7.29, 28.83], [2.24, 1.29, 27.66], [3.73, 0.44, 26.49], [-2.21, 7.29, 24.29], [3.71, 0.45, 22.07], [2.24, 1.3, 20.85], [-2.21, 7.3, 19.68]], "relaxed_positions_A": [[-4.45, 7.71, 7.34], [2.23, 1.28, 8.06], [0.0, 2.57, 8.78], [-4.45, 7.71, 9.78], [2.23, 1.28, 10.67], [0.0, 2.57, 11.56], [0.0, 0.0, 12.52], [2.24, 1.28, 13.43], [0.01, 2.56, 14.32], [4.46, 7.7, 15.2], [2.24, 1.28, 16.2], [-0.01, 2.58, 17.04], [0.06, -0.0, 17.68], [-2.22, 3.85, 7.34], [0.0, 5.14, 8.06], [-2.22, 6.42, 8.78], [-2.22, 3.85, 9.78], [0.0, 5.14, 10.67], [-2.23, 6.43, 11.56], [-2.23, 3.86, 12.52], [0.02, 5.14, 13.41], [-2.22, 6.43, 14.32], [6.69, 3.85, 15.14], [0.05, 5.15, 16.14], [-2.21, 6.39, 17.05], [6.7, 3.84, 17.61], [0.01, 7.71, 7.34], [6.68, 1.28, 8.06], [4.46, 2.57, 8.78], [0.0, 7.71, 9.78], [6.68, 1.28, 10.67], [4.45, 2.57, 11.56], [4.45, 0.0, 12.52], [6.69, 1.27, 13.41], [4.45, 2.56, 14.32], [0.03, 7.7, 15.2], [6.7, 1.24, 16.14], [4.5, 2.57, 17.05], [4.45, 0.0, 17.69], [2.23, 3.85, 7.34], [4.46, 5.14, 8.06], [2.23, 6.42, 8.78], [2.23, 3.85, 9.78], [4.46, 5.14, 10.67], [2.23, 6.43, 11.56], [2.23, 3.86, 12.52], [4.46, 5.14, 13.41], [2.24, 6.42, 14.33], [2.24, 3.86, 15.19], [4.46, 5.14, 16.13], [2.24, 6.42, 17.22], [2.26, 3.81, 17.68], [3.73, 5.58, 31.12], [2.24, 4.72, 28.9], [2.24, 6.44, 27.72], [3.73, 5.58, 26.56], [2.24, 4.72, 24.35], [3.77, 5.56, 22.13], [2.25, 6.43, 21.1], [2.25, 4.74, 19.93], [-2.21, 5.58, 31.12], [5.21, 4.72, 28.9], [-3.69, 6.44, 27.72], [-2.21, 5.58, 26.56], [5.21, 4.72, 24.35], [-2.21, 5.55, 22.06], [-3.67, 6.43, 20.96], [5.17, 4.75, 19.63], [0.76, 5.58, 31.12], [-0.72, 4.72, 28.9], [-0.72, 6.44, 27.72], [0.76, 5.58, 26.56], [-0.72, 4.72, 24.35], [0.73, 5.56, 22.14], [-0.74, 6.43, 20.96], [-0.67, 4.75, 19.64], [5.21, 3.0, 31.12], [3.73, 2.15, 28.9], [3.73, 3.87, 27.72], [5.21, 3.01, 26.56], [3.73, 2.15, 24.35], [5.23, 3.02, 22.06], [3.75, 3.85, 20.95], [3.73, 2.15, 19.73], [-0.72, 3.0, 31.12], [6.7, 2.15, 28.9], [-2.21, 3.87, 27.72], [-0.72, 3.01, 26.56], [6.7, 2.15, 24.35], [-0.74, 3.02, 22.06], [-2.21, 3.86, 20.86], [6.7, 2.09, 19.65], [2.25, 3.0, 31.12], [0.76, 2.15, 28.9], [0.76, 3.87, 27.72], [2.24, 3.01, 26.56], [0.76, 2.15, 24.35], [2.25, 2.98, 22.12], [0.75, 3.85, 20.96], [0.76, 2.15, 19.73], [6.7, 0.43, 31.12], [0.76, 7.29, 28.9], [5.21, 1.29, 27.72], [6.7, 0.44, 26.56], [0.76, 7.29, 24.35], [6.7, 0.47, 22.14], [5.21, 1.32, 20.96], [0.77, 7.29, 19.94], [0.76, 0.43, 31.12], [3.73, 7.29, 28.9], [-0.72, 1.29, 27.72], [0.76, 0.44, 26.56], [3.73, 7.29, 24.35], [0.78, 0.45, 22.12], [-0.72, 1.31, 20.96], [3.72, 7.28, 19.94], [3.73, 0.43, 31.12], [-2.21, 7.29, 28.9], [2.24, 1.29, 27.72], [3.73, 0.44, 26.56], [-2.21, 7.29, 24.35], [3.71, 0.45, 22.12], [2.25, 1.29, 20.89], [-2.21, 7.29, 19.73]], "largest_force_eV_per_A": 0.071}, "run_times": ["structure search with the learned potential PET-MAD and D3 (124 atoms): 111 s on 16 vCPUs (AMD EPYC).", "r²SCAN+rVV10 relaxation of a slab in our DFT code, 5 runs (52 to 124 atoms): 34 to 463 s each on 16 vCPUs (AMD EPYC, Intel Xeon).", "r²SCAN+rVV10 single point of a slab in our DFT code, 5 runs (52 to 124 atoms): 83 to 345 s each on 16 vCPUs (Intel Xeon)."]}